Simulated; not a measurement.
{"formula": "Na2Mg2FeH8", "space_group": "Pbam", "property": "band gap", "method": {"name": "HSE06, without phonons or spin–orbit coupling, but for the values that name the coupling", "program": "dft", "known_error": "In our tests on eight compounds of Cr, Fe, Co or Ni without moments, HSE06's gap was always wider than the measured one, by 0.5 to 2.3 eV, about as much as it lay above plain r²SCAN's."}, "notes": ["If this gap lies between the filled and the empty d levels of Fe, HSE06 may overstate it, since in pyrite it sets such levels over 1 eV farther apart than GW does (Zhang and Jiang, 2021, Front. Chem. 9, 747972)."], "values": {"band_gap_eV": 4.03, "gap_type": "direct", "valence_top_at": "Γ", "conduction_bottom_at": "Γ", "least_direct_gap_eV": 4.03, "band_gap_with_spin_orbit_eV": 4.02}, "structure": {"cell": {"a": 5.243, "b": 10.894, "c": 4.435}, "sites": [["Na", "4g", 0.0007, 0.3598, 0], ["Mg", "4h", 0.0371, 0.129, 0.5], ["Fe", "2a", 0, 0, 0], ["H", "4g", 0.0336, 0.1454, 0], ["H", "4h", 0.1449, 0.7191, 0.5], ["H", "8i", 0.216, 0.9882, 0.2436]], "relaxed_in": "r²SCAN", "starting_structure": "a calculated one from the Materials Cloud three-dimensional crystals database, as copied in the data set Massive Atomic Diversity"}, "ground_state": {"method": "r²SCAN", "program": "dft", "energy_above_hull_meV_per_atom": 0, "band_gap_eV": 2.36, "magnetic_order": "none"}, "notes_on_the_results": {"notes": ["The gap with spin–orbit coupling is HSE06's, less the 0.01 eV that the coupling takes from the gap in r²SCAN on this structure."]}, "run_times": {"this_property": ["HSE06 single point with band energies (26 atoms, 75 k-points, bands at 7 k-points): 25 s on 16 vCPUs (AMD EPYC).", "r²SCAN+SOC single point with band energies (26 atoms, 48 k-points, with a search for the band edges over many further k-points): 12 s on 16 vCPUs (AMD EPYC).", "Together these used 9.9 vCPU-minutes.", "Of these, the runs added for a study of the band edges with spin–orbit coupling (methods run: r²SCAN+SOC) used 3.2 vCPU-minutes.", "A calculation may also rest on runs that weren't added for it."]}}